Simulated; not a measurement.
{"material": "amorphous Al₆₆La₂₂Y₁₂ oxide", "nominal_atomic_percent": {"Al": 26.4, "La": 8.8, "O": 60.0, "Y": 4.8}, "how_its_cells_were_made": "The learned potential PET-MAD-S 1.6 cooled 6 melts of about 100 atoms (starting temperature 3400 to 4000 K) at 75 to 89 K/ps, with its pressure corrected to DFT's, to 45% of their starting temperature, and then to 300 K in a few ps. VASP, in r²SCAN+rVV10 without spin, then relaxed each glass's atoms and volume at 0 K. Springs kept the hot anions from pairing. So fast a quench leaves more disorder than a real glass has, and the composition may really crystallise or unmix.", "cell": "Number 2 of 6. One cell's values scatter about the glass's.", "atoms_in_the_cell": {"Al": 27, "La": 8, "O": 60, "Y": 5}, "structure": {"method": "A learned potential's quench, last relaxed in r²SCAN+rVV10 by our DFT code.", "cubic_cell_side_angstrom": 11.047, "positions_angstrom": {"Al": [[0.9, 2.42, 9.24], [1.83, 5.27, 1.89], [3.93, 1.2, 0.2], [10.26, 4.14, 10.97], [0.67, 0.77, 2.78], [5.28, 5.68, 1.74], [2.11, 2.66, 6.61], [2.67, 0.07, 7.92], [7.21, 4.23, 0.62], [7.63, 2.33, 5.95], [4.88, 10.5, 6.09], [6.3, 1.57, 0.84], [2.65, 7.52, 10.41], [1.51, 8.32, 1.53], [2.81, 7.67, 7.37], [0.45, 6.58, 4.89], [7.11, 8.19, 7.47], [7.82, 10.69, 7.33], [1.29, 10.74, 10.82], [0.66, 3.46, 3.76], [9.69, 5.19, 2.19], [6.63, 4.1, 3.9], [5.42, 6.4, 9.86], [10.32, 9.4, 8.35], [3.4, 3.85, 9.16], [9.39, 4.6, 5.23], [10.17, 9.11, 3.18]], "La": [[7.58, 7.49, 3.9], [9.16, 0.55, 10.83], [6.12, 9.19, 0.36], [1.42, 9.65, 5.37], [3.7, 2.93, 3.48], [0.26, 5.72, 8.26], [5.72, 5.24, 6.88], [3.68, 6.97, 4.24]], "O": [[10.85, 1.95, 3.82], [8.57, 9.18, 7.86], [0.02, 10.49, 3.75], [1.83, 0.83, 9.35], [8.87, 4.02, 1.09], [5.57, 7.06, 2.74], [6.32, 4.25, 2.19], [8.5, 9.53, 3.42], [6.28, 5.72, 0.22], [4.77, 1.73, 1.73], [3.83, 9.39, 5.15], [3.45, 3.32, 7.48], [6.38, 9.73, 6.77], [8.24, 0.64, 5.93], [2.48, 8.75, 2.91], [10.64, 7.79, 8.93], [7.87, 5.11, 4.54], [6.54, 2.97, 7.11], [8.28, 9.18, 11.01], [3.67, 5.13, 2.06], [9.77, 5.44, 9.93], [7.69, 0.96, 1.62], [1.79, 8.99, 10.92], [10.52, 7.91, 4.39], [2.85, 0.01, 0.72], [0.1, 5.07, 1.18], [1.7, 3.98, 9.61], [10.5, 5.65, 6.03], [5.11, 4.64, 4.63], [2.32, 0.92, 3.42], [10.3, 4.56, 3.7], [7.69, 0.66, 8.72], [7.08, 2.48, 4.28], [4.38, 7.56, 10.66], [1.98, 6.74, 0.83], [1.72, 3.52, 2.38], [7.15, 7.07, 6.16], [0.26, 0.45, 1.09], [5.52, 0.42, 10.72], [10.52, 2.57, 10.24], [6.46, 7.3, 8.81], [2.01, 0.87, 6.44], [4.0, 2.48, 10.08], [10.76, 10.37, 6.94], [0.56, 2.69, 7.53], [4.17, 6.9, 6.58], [5.22, 0.48, 4.68], [1.53, 6.02, 3.57], [8.8, 6.65, 1.99], [2.35, 6.83, 8.84], [1.62, 7.3, 6.06], [6.8, 2.82, 10.75], [10.77, 10.35, 9.79], [10.84, 8.54, 1.66], [9.21, 3.11, 6.06], [4.7, 5.03, 9.11], [2.51, 9.38, 7.7], [4.41, 0.33, 7.61], [1.8, 3.44, 5.1], [5.86, 9.95, 2.42]], "Y": [[3.86, 10.51, 3.04], [5.78, 1.78, 8.77], [10.55, 1.29, 5.98], [7.19, 0.24, 3.61], [9.7, 7.59, 11.01]]}}, "density": {"method": "The volume that VASP's r²SCAN+rVV10 gave after the learned potential's quench.", "known_error": "It was 4% from the measured density (root mean square) in 45 oxide glasses and dense films.", "g_per_cm3": 4.0}, "thermal_conductivity": {"method": "Calculated by the harmonic theory of Allen and Feldman, in r²SCAN+rVV10 without spin, by our plane-wave PAW DFT code. That relaxed the cell's atoms again at its volume, to 0.003 eV/Å, and found its force constants by perturbation theory, at 500 eV and Γ. They were interpolated to 4×4×4 wavevectors, with the long-ranged forces of the Born charges. A mode's diffusivity sums its couplings to the others by the heat flux, and we gave that sum's delta function a Gaussian's standard deviation of 1.3 meV, which is four spacings of the lower half of the modes. The modes have Bose–Einstein statistics, and the structure is frozen at every temperature. Anharmonicity, the long free paths of sound waves, any electrons' heat and a film's interfaces are left out.", "known_error": "It usually reads low, and it failed its check on films. For about 55 bulk oxide glasses at room temperature, it gave a median 0.8 of the measured value, and 0.65 to 1.1 for eight in ten. About a quarter of those were measured as diffusivities, which we multiplied by our own heat capacities. For 19 oxide and nitride films the median was 0.8 too, but that range was 0.5 to 1.6, and it predicted the changes between one laboratory's films no better than assuming none. In–Zn and In–Ga–Zn oxides read 0.45 to 0.75, and no oxide of Hf or Zr could be checked. Other temperatures are nearly unchecked, and the cold values can be much lower still, as Si₃N₄'s was at 100 K.", "at_300_k_w_per_m_k": 0.916, "along_x_y_and_z_at_300_k_w_per_m_k": [0.954, 0.928, 0.865], "by_temperature_w_per_m_k": {"100 K": 0.423, "150 K": 0.609, "200 K": 0.746, "250 K": 0.844, "300 K": 0.916, "400 K": 1.01, "500 K": 1.06, "600 K": 1.09}}, "dielectric_response": {"method": "Perturbation theory in r²SCAN+rVV10 by our DFT code, on a shifted 2×2×2 mesh, with the ions' part from the harmonic modes at Γ. One soft mode can dominate that part in a cell.", "known_error": "These weren't themselves checked against measurements. In 356 oxide cells both constants were a median 2% above those of a method in VASP, whose static constant erred by about 25% against measured oxides. That one was 1.6 to 1.8 times too high for five of nine films with much La or Zr, and only 0.4 to 0.6 of the four highest measured constants, those of Nb₂O₅, SrTa₂O₆, LaLuO₃ and a bismuth borate.", "electronic_dielectric_constant": 3.13, "static_dielectric_constant": 12.0, "mean_born_charges_e": {"Al": 2.65, "La": 3.89, "O": -2.01, "Y": 3.6}}, "run_times": ["r²SCAN+rVV10 relaxation, perturbation theory with a field and Allen–Feldman sums in our DFT code (100 atoms): 504 s on 16 vCPUs (AMD EPYC)."]}